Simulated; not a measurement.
{"formula": "Ba2YCu2InO7", "space_group": "P4/mmm", "property": "band gap and magnetic moments under pressure", "method": {"name": "r²SCAN, from cells of slightly less and more volume with the shape and atoms relaxed, at 0 K", "program": "dft", "known_error": "In our tests of r²SCAN on nine mostly stiff crystals without moments, the gap's dE/d ln V was on average 1.0 eV from the measured one and its dE/dP 7 meV per GPa, though a soft crystal's error per GPa can be many times that, and those tests say nothing of a magnet's slopes."}, "notes": ["The remaining notes are on the crystal's structure and ground state.", "r²SCAN binds monovalent Cu in oxides too weakly against divalent Cu and the metal, by about 0.1 eV for each Cu atom in our test against measurement. So it makes Cu₂O unstable against CuO and Cu, though the real one is stable.", "r²SCAN can choose the wrong magnetic order, or give one to a crystal that really has none."], "caution": "Some of these results are doubtful; see the notes after them.", "structure": {"cell": {"a": 3.813, "c": 12.668}, "sites": [["Ba", "2g", 0, 0, 0.2931], ["Y", "1a", 0, 0, 0], ["Cu", "2h", 0.5, 0.5, 0.1255], ["In", "1d", 0.5, 0.5, 0.5], ["O", "1b", 0, 0, 0.5], ["O", "2h", 0.5, 0.5, 0.3414], ["O", "4i", 0, 0.5, 0.1133]], "relaxed_in": "r²SCAN", "starting_structure": "a calculated one from the Open Quantum Materials Database"}, "values": {"gap_slope_with_pressure_meV_per_GPa": 1.2, "gap_slope_with_log_volume_eV": -0.14, "least_direct_gap_slope_with_log_volume_eV": -1.99, "log_moment_slope_with_log_volume": 0.14, "hydrostatic_bulk_modulus_GPa": 112}, "ground_state": {"method": "r²SCAN", "program": "dft", "energy_above_hull_meV_per_atom": 56, "band_gap_eV": 0.4, "magnetic_order": "antiferromagnetic"}, "notes_on_the_results": {"notes": ["With 1% less and more volume (steps of 0.01 in ln V), and the shape and atoms relaxed, in the same magnetic order, the pressure changes by +1.15 and −1.09 GPa, which is a bulk modulus of 112 GPa. Each 1% of volume changes a by 0.24% and c by 0.52%.", "The r²SCAN gap changes by +1 meV when squeezed and by −2 meV when stretched, so dE/d ln V is −0.14 eV and dE/dP is 1.2 meV per GPa.", "The least direct gap changes by +20 meV when squeezed and by −20 meV when stretched, so its dE/d ln V is −1.99 eV and its dE/dP is 17.8 meV per GPa.", "The integral of the spin density's size, which is 0.10 μB per atom, changes by −0.15% when squeezed and by +0.14% when stretched, so d ln m/d ln V is 0.14.", "A slope of under 1 eV in the volume is within the method's error, so even its sign is unsure.", "The remaining notes are on the crystal's structure and ground state.", "Without a U, the gap in r²SCAN of a compound with moments on an open d shell can be several times too narrow."]}, "run_times": {"this_property": ["r²SCAN relaxation in a fixed cell, 5 runs (26 atoms, 100 k-points, spin-polarised): from 12 s (1 step) to 43 s (3 steps) on 16 vCPUs, summing to 2.1 min.", "r²SCAN single point with band energies, 3 runs (26 atoms, 100 k-points, bands at 17 k-points, spin-polarised): 12 to 14 s each on 16 vCPUs (AMD EPYC), summing to 39 s.", "Together these used 43 vCPU-minutes."]}}